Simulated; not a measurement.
{"formula": "VRuAs", "space_group": "F-43m", "property": "point defect", "of": {"defect": "Te on As's site"}, "method": {"name": "HSE06 supercell at one k-point, with the atoms held where r²SCAN left them after a search in PBEsol, and corrected for its size", "program": "VASP 6.6.1, with our DFT code for the band gap and the permittivities, and pydefect 0.10.1 for the correction"}, "notes": ["Charges from +1 to −1 were calculated, in a supercell of 48 atoms whose images lie 10.0 Å apart. There, at one mean-value k-point, away from Γ, VASP relaxed eleven defect structures with PBEsol, and then, with r²SCAN, the best at each charge that the defect held. A relaxation stops, often at its first step in the second functional, once it is predicted to gain under 4 meV more in the first or 8 meV in the second, and that gain is counted. One that runs out of steps may have up to 50 meV left. The size correction (after Kumagai and Oba) uses a static permittivity of 45.", "Only the nearest neighbours are listed, so longer bonds may be left out."], "caution": "Some of these results are doubtful; see the notes after them.", "structure": {"cell": {"a": 5.75}, "sites": [["V", "4a", 0, 0, 0], ["Ru", "4c", 0.25, 0.25, 0.25], ["As", "4b", 0.5, 0.5, 0.5]], "relaxed_in": "r²SCAN", "starting_structure": "a calculated one from the Open Quantum Materials Database"}, "values": {"host_band_gap_eV": 1.16}, "ground_state": {"method": "r²SCAN", "program": "our DFT code", "energy_above_hull_meV_per_atom": 0, "magnetic_order": "none"}, "notes_on_the_results": {"notes": ["VASP then ran HSE06 on two of the defect's structures and on the perfect cell, with the atoms held. Those are the states that were stable in r²SCAN or might become so, and the hybrid hasn't tested any other charge. The valence-band top is the perfect cell's highest level, moved by r²SCAN's step from its k-point to the true top, and the gap of 1.2 eV is HSE06's by our DFT code.", "A carrier is widely spread in the hybrid. In so small a cell its exchange with itself and the size correction then make its level too deep, so that isn't settled.", "As the Fermi level rises through the gap, the defect's charge seems to go from +1 to 0. (+1/0) isn't settled, and came out 0.98 eV above the valence-band top and 0.18 eV below the conduction-band bottom. No negative state was found to be stable in the gap.", "Counting from the valence-band top, the study from r²SCAN's energies, in the same gap, has (+1/0) shallow, under 0.01 eV from the conduction-band bottom by a hydrogen-like model.", "At a charge of +1, it has 4 Ru at 2.56 Å and 6 V at 2.93 Å, where As had 4 Ru at 2.49 Å and 6 V at 2.87 Å. At a charge of 0, with one unpaired electron, it has 4 Ru at 2.56 Å and 6 V at 2.93 Å, where As had 4 Ru at 2.49 Å and 6 V at 2.87 Å.", "At a charge of 0 a carrier has a wide orbital, which in so small a cell gains up to 0.17 eV too much by exchange with itself, so it may be bound that much less.", "At a charge of 0 the host's own atoms have taken moments in the hybrid, which the runs without spin lack. That can make it far too stable, so these levels and energies can't be trusted. At a charge of −1 the extra electrons spread widely from each of the search's usual starting structures that settled in PBEsol, whose conduction band lies too low. So four distorted starting structures were relaxed again at a k-point where that band lies 0.29 eV higher. None gave a settled structure with those electrons localised in the gap. A DX centre isn't ruled out.", "The remaining notes are on the crystal's structure and ground state.", "Learned potentials relaxed some other structures of this formula and put them higher, and DFT didn't calculate them, so one may still be lower.", "In r²SCAN, a gap as narrow as this crystal's is often half the real one, or less."], "on_the_method": {"known_error": "Twenty donors' levels were 0.13 eV from measured ones on average, but the eight deeper than 0.1 eV were 0.3 off and the worst 1.2."}}, "run_times": {"this_property": ["Our DFT code, r²SCAN single point (3 atoms, 6×6×6 k-mesh): 5 s on 4 vCPUs (AMD EPYC).", "Our DFT code, HSE06 single point with band energies (3 atoms, 7×7×7 k-mesh, bands at 7 k-points): 45 s on 16 vCPUs (AMD EPYC).", "Our DFT code, r²SCAN single point with band energies (3 atoms, 7×7×7 k-mesh, bands at 4 k-points): 5 s on 4 vCPUs (AMD EPYC).", "Our DFT code, r²SCAN DFPT Γ-point phonons, permittivity and Born charges with their ground state (3 atoms, 8×8×8 k-mesh, further k-points of its own for the field's response): 19 s on 4 vCPUs (AMD EPYC).", "pydefect, finite-size charge corrections, 10 runs: 2 to 3 s each on 4 vCPUs (AMD EPYC), summing to 23 s.", "Its runs, timed or not, include those on the perfect crystal, and the semilocal search for the defect's structures."]}}